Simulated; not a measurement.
{"material": "amorphous Ga₄₇In₃₁Zn₂₂ oxide", "family": "amorphous oxide semiconductors", "design": {"base": "Ga", "second": "Zn", "second_percent": 22, "third": "In", "third_percent": 31, "fourth": null, "fourth_percent": 0}, "nominal_atomic_percent": {"Ga": 19.67, "In": 12.97, "O": 58.16, "Zn": 9.21}, "method": "One cell of this glass, which learned potentials quenched from the melt and DFT then relaxed. One cell's values scatter about the glass's. Springs kept the hot anions from pairing. So fast a quench leaves more disorder than a real glass has, and the composition may really crystallise or unmix. VASP then calculated the cells in r²SCAN+rVV10 at one k-point, without spin. A cell counts as relaxed if no force is over 0.15 eV/Å. A learned potential proposes how the ions follow a strain or a field, and directions in which it slides are pinned. That can leave one cell's modulus a fifth too high. The moduli are Voigt's averages, an upper bound. Neighbours are counted within 1.32 times the cation's usual distance to its three nearest anions, and their means are over the cations. The mean bond length averages each kind of bond's median. The formation energy is from the elements' crystals and molecules, whose runs had their own cutoff and k-meshes, with no correction. The electrons' responses are plain r²SCAN's. The spectrum is of independent electrons on a finer mesh, with the empty bands raised by HSE06's shift. Tauc's line is fitted where α is 30,000 to 200,000 per cm, and no gap is given where it ends well below the cells' lowest transitions. The index is at 633 nm, from ε∞ in a finite field, with that spectrum's dispersion.", "check_against_measurements": {"summary": "Against measurements on dense films and bulk glasses of oxides and oxynitrides, this method's mean error, and its root-mean-square error in a change, were: density 1% low and 5% (45 cases); Young's modulus 18% low and 21% (29 cases); index 1% high and 3% (34 cases); dielectric constant κ 3% low and 37% (76 cases); Tauc gap 13% low and 23% (31 cases, and 1 with no value). Over amorphous materials of all sorts, they were 1% high and 2% for 50 bond lengths, and 1% high and 13% for 53 coordination numbers. No formation energy or thermal conductivity was compared.", "properties": {"density": {"bar": "met", "least_change_taken_as_resolved": "12%"}, "Young's modulus": {"bar": "missed, with an error in a change of 21% (23% among films), against a bar of 11% and 64% for predicting no change", "least_change_taken_as_resolved": "26%"}, "refractive index": {"bar": "missed, with an error in a change of 4.1% among films, against a bar of 3.5% and 19% for predicting no change", "least_change_taken_as_resolved": "7%"}, "dielectric constant κ": {"bar": "missed, with an error in a change of 37% (45% among films), against a bar of 15% and 90% for predicting no change", "least_change_taken_as_resolved": "57%"}, "mean bond length": {"bar": "missed, with an error in a change of 2.7% among films, against a bar of 2% and 22% for predicting no change", "least_change_taken_as_resolved": "4%"}, "mean coordination number": {"bar": "missed, with an error in a change of 13% (15% among films), against a bar of 10% and 69% for predicting no change", "least_change_taken_as_resolved": "17%"}}}, "atoms_in_the_cell": {"Ga": 20, "In": 12, "O": 57, "Zn": 9}, "density_g_per_cm3": 5.724, "youngs_modulus_gpa": 86.154, "mean_coordination": 4.659, "mean_bond_length_angstrom": 1.983, "formation_energy_ev_per_atom": -1.841, "bulk_modulus_gpa": 92.198, "shear_modulus_gpa": 32.045, "failures": [], "structure_from_the_learned_potential": {"cubic_cell_side_angstrom": 10.766, "positions_angstrom": {"Ga": [[3.808, 8.282, 10.039], [0.455, 4.6, 4.353], [6.083, 2.25, 0.404], [0.744, 7.614, 3.845], [7.034, 3.417, 7.747], [4.003, 0.438, 9.754], [5.034, 10.036, 1.583], [2.037, 10.504, 7.793], [0.822, 8.173, 9.676], [9.155, 4.825, 6.452], [9.828, 10.737, 7.62], [8.949, 2.248, 5.326], [8.946, 2.453, 10.158], [5.968, 6.154, 9.042], [9.382, 7.975, 0.942], [0.976, 6.74, 6.735], [6.235, 10.555, 4.302], [7.811, 4.984, 1.134], [5.979, 8.189, 6.449], [9.394, 9.91, 4.524]], "In": [[4.302, 1.458, 5.899], [1.76, 10.103, 1.742], [8.368, 6.834, 3.86], [1.173, 2.765, 7.514], [4.963, 6.206, 4.134], [6.856, 0.353, 7.781], [6.511, 3.492, 3.853], [10.068, 5.256, 9.407], [1.962, 2.721, 10.694], [3.17, 9.158, 4.66], [1.212, 1.417, 4.683], [2.269, 6.326, 1.589]], "O": [[4.969, 9.555, 3.368], [6.328, 7.761, 8.231], [0.503, 3.555, 9.289], [9.828, 1.183, 9.146], [4.191, 6.259, 2.259], [5.273, 8.56, 0.441], [7.993, 9.102, 0.694], [2.544, 1.317, 8.856], [1.597, 6.893, 8.453], [0.69, 0.8, 6.834], [9.662, 5.543, 4.802], [0.882, 5.949, 3.069], [0.555, 9.653, 8.621], [2.174, 8.291, 2.864], [3.515, 10.566, 0.71], [8.475, 1.143, 6.72], [8.617, 4.344, 8.203], [3.379, 9.577, 8.861], [7.82, 10.117, 3.576], [5.782, 10.71, 9.486], [4.291, 6.514, 9.767], [6.894, 6.06, 10.653], [6.58, 3.611, 1.57], [5.689, 1.539, 4.394], [9.745, 9.422, 6.209], [1.565, 5.274, 5.743], [7.494, 7.448, 5.683], [1.045, 1.223, 0.956], [6.048, 10.026, 6.102], [3.204, 10.497, 6.296], [0.703, 3.071, 3.389], [0.03, 9.288, 0.761], [2.249, 4.747, 0.25], [8.442, 2.805, 3.642], [6.768, 5.635, 3.285], [2.913, 4.096, 7.942], [9.199, 4.106, 0.239], [8.301, 9.621, 8.378], [9.062, 1.396, 0.993], [8.833, 6.438, 1.839], [5.578, 2.075, 7.432], [10.385, 3.34, 6.042], [2.283, 0.053, 3.638], [4.343, 2.326, 10.43], [7.167, 2.447, 9.596], [10.127, 7.141, 10.193], [9.874, 8.391, 3.494], [5.71, 4.63, 8.151], [10.034, 0.847, 4.236], [2.565, 2.553, 5.789], [4.468, 7.62, 5.529], [4.766, 4.306, 4.865], [1.407, 8.046, 5.505], [6.164, 0.72, 1.469], [7.613, 3.706, 5.951], [9.953, 6.407, 7.335], [2.211, 7.902, 0.148]], "Zn": [[4.432, 3.204, 8.687], [2.68, 5.489, 9.261], [5.479, 6.666, 1.002], [8.75, 8.049, 7.17], [7.966, 10.747, 1.702], [3.282, 4.423, 6.033], [6.951, 9.095, 9.839], [10.422, 0.213, 10.667], [9.945, 2.255, 2.48]]}}, "structure_relaxed_by_dft": {"cubic_cell_side_angstrom": 10.742, "positions_angstrom": {"Ga": [[3.802, 8.255, 10.015], [0.449, 4.582, 4.344], [6.066, 2.235, 0.406], [0.738, 7.584, 3.841], [7.011, 3.396, 7.719], [3.982, 0.435, 9.738], [5.028, 9.994, 1.585], [2.035, 10.475, 7.757], [0.81, 8.171, 9.672], [9.131, 4.809, 6.439], [9.81, 10.709, 7.585], [8.931, 2.239, 5.283], [8.936, 2.47, 10.094], [5.966, 6.129, 9.024], [9.363, 7.971, 0.968], [0.966, 6.74, 6.73], [6.22, 10.534, 4.299], [7.811, 4.973, 1.148], [5.951, 8.18, 6.45], [9.383, 9.887, 4.507]], "In": [[4.289, 1.464, 5.872], [1.748, 10.086, 1.748], [8.343, 6.843, 3.855], [1.165, 2.742, 7.515], [4.963, 6.208, 4.139], [6.843, 0.362, 7.792], [6.498, 3.488, 3.826], [10.051, 5.257, 9.398], [1.966, 2.729, 10.703], [3.159, 9.134, 4.651], [1.214, 1.422, 4.661], [2.272, 6.319, 1.594]], "O": [[4.956, 9.507, 3.378], [6.321, 7.755, 8.231], [0.51, 3.555, 9.288], [9.838, 1.214, 9.079], [4.184, 6.248, 2.274], [5.266, 8.519, 0.445], [7.951, 9.075, 0.729], [2.527, 1.319, 8.823], [1.59, 6.889, 8.449], [0.687, 0.795, 6.786], [9.643, 5.562, 4.798], [0.881, 5.922, 3.057], [0.548, 9.641, 8.595], [2.174, 8.271, 2.86], [3.498, 10.527, 0.713], [8.443, 1.127, 6.68], [8.613, 4.289, 8.201], [3.373, 9.549, 8.828], [7.798, 10.066, 3.569], [5.769, 10.686, 9.491], [4.287, 6.479, 9.758], [6.909, 6.044, 10.623], [6.553, 3.613, 1.559], [5.685, 1.55, 4.378], [9.722, 9.372, 6.191], [1.56, 5.275, 5.736], [7.461, 7.413, 5.683], [1.03, 1.226, 0.954], [6.036, 10.016, 6.107], [3.212, 10.472, 6.274], [0.718, 3.061, 3.361], [0.031, 9.283, 0.746], [2.263, 4.738, 0.27], [8.439, 2.82, 3.595], [6.754, 5.628, 3.281], [2.896, 4.084, 7.925], [9.201, 4.098, 0.253], [8.291, 9.611, 8.377], [9.038, 1.391, 0.951], [8.83, 6.418, 1.854], [5.549, 2.062, 7.419], [10.373, 3.334, 6.008], [2.298, 0.064, 3.626], [4.316, 2.323, 10.422], [7.142, 2.424, 9.556], [10.082, 7.139, 10.174], [9.863, 8.385, 3.448], [5.687, 4.62, 8.108], [10.017, 0.844, 4.196], [2.556, 2.556, 5.775], [4.431, 7.594, 5.549], [4.754, 4.295, 4.84], [1.396, 8.055, 5.501], [6.145, 0.721, 1.494], [7.595, 3.699, 5.922], [9.918, 6.389, 7.342], [2.204, 7.889, 0.16]], "Zn": [[4.414, 3.195, 8.674], [2.671, 5.475, 9.241], [5.469, 6.617, 1.001], [8.716, 8.024, 7.183], [7.958, 10.739, 1.706], [3.279, 4.42, 6.022], [6.932, 9.054, 9.841], [10.406, 0.222, 10.604], [9.945, 2.258, 2.425]]}}, "run_times": ["melt and quench on the learned potential PET-MAD-S 1.6 (with VASP's single points, to correct its pressure), 6 runs (98 atoms): 1,854 to 4,666 s each on 16 vCPUs (AMD EPYC, Intel Xeon).", "r²SCAN+rVV10 relaxation in VASP, 6 runs (98 atoms): 880 to 6,334 s each on 16 vCPUs (AMD EPYC, Intel Xeon).", "r²SCAN response to a field in VASP, 4 runs (98 atoms): 1,322 to 3,123 s each on 16 vCPUs (AMD EPYC).", "r²SCAN+rVV10 force constants in VASP, 4 runs (98 atoms): 1,269 to 2,985 s each on 16 vCPUs (AMD EPYC, Intel Xeon).", "r²SCAN+rVV10 elastic constants in VASP, 6 runs (98 atoms): 2,060 to 4,427 s each on 16 vCPUs (AMD EPYC, Intel Xeon).", "HSE06 levels in VASP, 4 runs (98 atoms): 365 to 487 s each on 16 vCPUs (AMD EPYC, Intel Xeon).", "r²SCAN optical spectrum in VASP, 4 runs (98 atoms): 1,117 to 2,457 s each on 16 vCPUs (AMD EPYC, Intel Xeon)."]}